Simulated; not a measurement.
{"formula": "Sr3GeO5", "space_group": "P4/ncc", "property": "point defect", "of": {"defect": "Ge vacancy"}, "method": {"name": "HSE06 supercell at one k-point, with the atoms held where r²SCAN left them after a search in PBEsol, and corrected for its size", "program": "VASP 6.6.1, with our DFT code for the band gap and the permittivities, and pydefect 0.10.1 for the correction"}, "notes": ["Charges from +2 to −4 were calculated, in a supercell of 72 atoms whose images lie 10.0 Å apart. There, at one mean-value k-point, away from Γ, VASP relaxed 44 defect structures with PBEsol, and then, with r²SCAN, the best at each charge that the defect held. A relaxation stops, often at its first step in the second functional, once it is predicted to gain under 4 meV more in the first or 8 meV in the second, and that gain is counted. One that runs out of steps may have up to 50 meV left. The size correction (after Kumagai and Oba) uses a static permittivity of 11.0 to 14.0 by axis.", "Each charge's spin was chosen at a k-point that splits degenerate levels, and in PBEsol unless another came close there, so a higher one may be the true one.", "The remaining notes are on the crystal's structure and ground state.", "The gap in r²SCAN is typically 20 to 30% too narrow, by our tests."], "caution": "Some of these results are doubtful; see the notes after them.", "values": {"host_band_gap_eV": 4.62, "stable_charges": [2, 0, -2, -4], "further_charges_may_be_stable": true, "transition_levels": [{"charges": "+2/0", "above_valence_band_eV": 0.65, "below_conduction_band_eV": 3.97}, {"charges": "0/-2", "above_valence_band_eV": 2.06, "below_conduction_band_eV": 2.57}, {"charges": "-2/-4", "above_valence_band_eV": 2.64, "below_conduction_band_eV": 1.98}]}, "structure": {"origin_choice": 2, "cell": {"a": 7.073, "c": 11.117}, "sites": [["Sr", "4c", 0.25, 0.25, -0.0114], ["Sr", "8f", 0.0559, 0.9441, 0.25], ["Ge", "4b", 0.75, 0.25, 0], ["O", "4c", 0.25, 0.25, 0.2079], ["O", "16g", 0.163, 0.5755, 0.4023]], "relaxed_in": "r²SCAN", "starting_structure": "a calculated one from the Materials Project"}, "ground_state": {"method": "r²SCAN", "program": "our DFT code", "energy_above_hull_meV_per_atom": 6, "magnetic_order": "none"}, "notes_on_the_results": {"notes": ["VASP then ran HSE06 on seven of the defect's structures and on the perfect cell, with the atoms held. Those are the states that were stable in r²SCAN or might become so, and the hybrid hasn't tested any other charge. The valence-band top is the perfect cell's highest level, moved by r²SCAN's step from its k-point to the true top, and the gap of 4.6 eV is HSE06's by our DFT code.", "As the Fermi level rises through the gap, the defect's charge goes from +2 to 0, then −2, then −4. (+2/0) lies 0.65 eV above the valence-band top and 3.97 eV below the conduction-band bottom. It takes more than one electron at once, but there the charge +1 lies 0.06 eV higher, so near that a negative U isn't shown. (0/−2) lies 2.06 eV above the valence-band top and 2.57 eV below the conduction-band bottom. It takes more than one electron at once (negative U), and there the charge −1 lies 0.22 eV higher. (−2/−4) lies 2.64 eV above the valence-band top and 1.98 eV below the conduction-band bottom. It takes more than one electron at once (negative U), and there the charge −3 lies 0.10 eV higher.", "Counting from the valence-band top, the study from r²SCAN's energies, in the same gap, has (+2/+1) at 0.60 eV; (+1/0) at 0.86 eV; (0/−1) at 1.90 eV; (−1/−2) at 1.92 eV; (−2/−3) at 2.41 eV; (−3/−4) at 2.57 eV.", "At a charge of −4, its 4 nearest O (at first 1.76 Å away) move about 0.25 Å outwards. At a charge of −2, its 4 nearest O (at first 1.76 Å away) move by up to 0.2 Å outwards and 0.1 Å inwards, and two O have formed a bond of 1.52 Å. At a charge of 0, its 4 nearest O (at first 1.76 Å away) move about 0.15 Å inwards, and 4 atoms have between them formed 2 O–O bonds of 1.52 Å. At a charge of +2, with two unpaired electrons and 94% of the atoms' spin on four O, its 4 nearest O (at first 1.76 Å away) move about 0.3 Å inwards, and 4 atoms have between them formed 2 O–O bonds of 1.37 Å.", "At a charge of +2, HSE06 leaves a force of 1.6 eV/Å, net of any in the perfect cell, on an atom, so that state might gain up to some tenths of an eV by relaxing.", "At a charge of −1 at least one starting structure didn't settle, or rearranged the whole cell, and is left out. At a charge of −2 or above, the vacancy's holes can bond the anions around it in many ways. So further starting structures brought those anions together, or moved one towards the empty site. The most promising new structures, if any, were also relaxed in r²SCAN, and count where it finds them clearly lower. A still lower one isn't ruled out.", "In the study in r²SCAN, the last hole at a charge of +2 is bound hardly more deeply, if at all, than one that traps itself in the perfect crystal, which gains 0.84 eV with its self-interaction avoided. So it may belong or pass to the host, and that charge may not be stable. HSE06 often makes so wide a gap too narrow, by a few tenths of an eV or, in the widest, by over 2 eV, so levels may lie further from one edge or both than is given, and one just inside the true gap may be missed.", "The remaining notes are on the crystal's structure and ground state.", "The crystal's relaxation moved far from the starting structure."], "on_the_method": {"known_error": "This sort of defect wasn't checked systematically, but donors' levels deeper than 0.1 eV were 0.3 eV from measured ones on average, and anion vacancies' 0.5 eV."}}, "run_times": {"this_property": ["Our DFT code, r²SCAN single point (36 atoms, 16 k-points): 11 s on 4 vCPUs (AMD EPYC).", "Our DFT code, HSE06 single point with band energies (36 atoms, 18 k-points, bands at 1 k-point): 2.1 min on 16 vCPUs (AMD EPYC).", "Our DFT code, r²SCAN single point with band energies (36 atoms, 32 k-points, bands at 4 k-points): 17 s on 4 vCPUs (AMD EPYC).", "Our DFT code, r²SCAN DFPT Γ-point phonons, permittivity and Born charges with their ground state (36 atoms, 16 k-points, further k-points of its own for the field's response): 82 s on 16 vCPUs (AMD EPYC).", "pydefect, finite-size charge corrections, 45 runs: 2 to 4 s each on 4 vCPUs, summing to 1.8 min.", "Its runs, timed or not, include those on the perfect crystal, and the semilocal search for the defect's structures."]}}